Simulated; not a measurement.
{"formula": "Gd3MoO7", "space_group": "P2_12_12_1", "property": "band gap", "method": {"name": "HSE06, without phonons or spin–orbit coupling", "program": "dft", "known_error": "In our one test on a magnet of a 4d or 5d metal HSE06's gap was about 2 eV wider than the measured one, and in 44 magnetic insulators of 3d metals it missed by 0.7 eV on average."}, "notes": ["HSE06's band edges were sought on its k-mesh, at points where the ground state's bands lie at or near their edges, and where its own levels pointed to a narrower gap. So a place that symmetry doesn't fix is usually taken from those bands, and is only rough.", "HSE06 with spin–orbit coupling isn't set up here for magnets.", "An atomic sphere holds only a third to three quarters of a 4d or 5d ion's spin.", "Coordinates of k are in the reciprocal axes of the conventional cell.", "The remaining notes are on the crystal's structure and ground state.", "The gap in r²SCAN+U may be too narrow, but a U on Mo or W can also open a gap in a crystal that is really a metal.", "r²SCAN+U can choose the wrong magnetic order, or give one to a crystal that really has none."], "caution": "Some of these results are doubtful; see the notes after them.", "values": {"band_gap_eV": 1.96, "gap_type": "indirect", "valence_top_at": "near k = (0.28, 0.5, 0)", "conduction_bottom_at": "zone-boundary point k = (0.5, 0, 0)", "least_direct_gap_eV": 2.16, "least_direct_gap_at": "zone-boundary point k = (0, 0.5, 0)", "band_gap_with_spin_orbit_eV": null, "sizes_of_the_largest_moments_within_atomic_spheres_μB": {"Gd": 6.87, "Mo": 0.47}}, "structure": {"cell": {"a": 7.488, "b": 7.473, "c": 10.57}, "sites": [["Gd", "4a", 0.0378, 0.0134, 0.2443], ["Gd", "4a", 0.1986, 0.2535, 0.5173], ["Gd", "4a", 0.2169, 0.2444, 0.9673], ["Mo", "4a", 0.0039, 0.4999, 0.7495], ["O", "4a", 0.0007, 0.7673, 0.3826], ["O", "4a", 0.038, 0.7484, 0.116], ["O", "4a", 0.0891, 0.2539, 0.7431], ["O", "4a", 0.1245, 0.5536, 0.6024], ["O", "4a", 0.1799, 0.9625, 0.6245], ["O", "4a", 0.1979, 0.5322, 0.8725], ["O", "4a", 0.2168, 0.961, 0.8725]], "relaxed_in": "r²SCAN+U (U = 2.7 eV on Mo)", "starting_structure": "a calculated one from the Materials Project"}, "ground_state": {"method": "r²SCAN+U", "program": "dft", "energy_above_hull_meV_per_atom": 3, "band_gap_eV": 1.68, "magnetic_order": "antiferromagnetic"}, "notes_on_the_results": {"notes": ["HSE06 can hold up moments and open a false gap in a compound of a 4d or 5d metal that is really a metal, as many ruthenates and molybdates are."]}, "run_times": {"this_property": ["HSE06 single point with band energies, 2 runs (44 atoms, 18 k-points, bands at 3 k-points, spin-polarised): 12 to 19 min each on 32 vCPUs (AMD EPYC).", "PBEsol+U single point, 2 runs (44 atoms, 4 k-points, spin-polarised): 40 to 91 s each on 4 vCPUs.", "PBEsol+U search for the lowest filling of the orbitals (44 atoms, 4 k-points, spin-polarised, light settings): 3.6 min on 16 vCPUs (AMD EPYC).", "Together these used 18 vCPU-hours."]}}